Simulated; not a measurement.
{"formula": "Ca2Al2Sn2O9", "space_group": "Pbcn", "property": "point defect", "of": {"defect": "Si on Al's site"}, "method": {"name": "DD-RSH-CAM supercell at one k-point, with the atoms held where r²SCAN left them after a search in PBEsol, and corrected for its size", "program": "VASP 6.6.1, with our DFT code for the band gap and the permittivities, and pydefect 0.10.1 for the correction", "known_error": "Seventeen donors' levels were 0.19 eV from measured ones on average, but the six deeper than 0.1 eV were 0.4 off and the worst 1.7."}, "notes": ["Charges from +1 to −1 were calculated, in a supercell of 120 atoms whose images lie 10.5 Å apart. There, at one mean-value k-point, away from Γ, VASP relaxed eleven defect structures with PBEsol, and then, with r²SCAN, the best at each charge that the defect held. A relaxation stops, often at its first step in the second functional, once it is predicted to gain under 4 meV more in the first or 8 meV in the second, and that gain is counted. One that runs out of steps may have up to 50 meV left. The size correction (after Kumagai and Oba) uses a static permittivity of 9.0 to 9.9 by axis.", "VASP then ran DD-RSH-CAM on three of the defect's structures and on the perfect cell, with the atoms held. Those are the states that were stable in r²SCAN or might become so, and the hybrid hasn't tested any other charge. The valence-band top is the perfect cell's highest level, moved by r²SCAN's step from its k-point to the true top, and the gap of 6.7 eV is DD-RSH-CAM's by our DFT code. These values leave out spin–orbit coupling, which hardly changes the ground state's gap. DD-RSH-CAM's share of exact exchange falls from 100% at short range to 30% at long range, which is the inverse of the crystal's electronic permittivity, and is half way between at 0.3 Å.", "Only the nearest neighbours are listed, so longer bonds may be left out.", "In our tests on nine oxides of Zn, Cd or main-group metals, DD-RSH-CAM's gap was always wider than the measured one, by 0.7 eV on average. So this gap may be too wide, and levels may lie nearer one edge or both than is given.", "The remaining notes are on the crystal's structure and ground state.", "The gap in r²SCAN is typically 20 to 30% too narrow, by our tests."], "caution": "Some of these results are doubtful; see the notes after them.", "values": {"host_band_gap_eV": 6.65, "stable_charges": [1, -1], "further_charges_may_be_stable": true, "transition_levels": [{"charges": "+1/-1", "above_valence_band_eV": 6.23, "below_conduction_band_eV": 0.42}]}, "structure": {"cell": {"a": 8.995, "b": 5.5, "c": 14.914}, "sites": [["Ca", "8d", 0.0669, 0.1376, 0.1459], ["Al", "8d", 0.1568, 0.3093, 0.5286], ["Sn", "8d", 0.1554, 0.3661, 0.834], ["O", "4c", 0, 0.4732, 0.25], ["O", "8d", 0.0146, 0.2279, 0.9259], ["O", "8d", 0.1618, 0.3089, 0.4095], ["O", "8d", 0.1674, 0.0353, 0.7723], ["O", "8d", 0.2271, 0.4199, 0.0717]], "relaxed_in": "r²SCAN", "starting_structure": "a measured one from the Crystallography Open Database"}, "ground_state": {"method": "r²SCAN", "program": "our DFT code", "energy_above_hull_meV_per_atom": 0, "magnetic_order": "none"}, "notes_on_the_results": {"notes": ["As the Fermi level rises through the gap, the defect's charge goes from +1 to −1. (+1/−1) lies 6.23 eV above the valence-band top and 0.42 eV below the conduction-band bottom. It takes more than one electron at once (negative U), and there the charge 0 lies 0.26 eV higher.", "Counting from the valence-band top, the study from r²SCAN's energies, in HSE06's gap of 4.8 eV, has (+1/0) at 4.48 eV. That puts (+1/0) 0.36 eV below HSE06's conduction-band bottom. That study's energy at a charge of 0 isn't plain r²SCAN's, whose self-interaction tends to spread a carrier. The trapped electron's energy is taken from its orbital, as calculated in the same structure without that carrier. Not all of that study's levels are settled.", "At a charge of +1, it has 4 O at 1.64 Å, where Al had 4 O at 1.74 to 1.78 Å. At a charge of −1, it has 4 O at 1.59 to 1.66 Å, where Al had 4 O at 1.74 to 1.78 Å.", "At a charge of −1, DD-RSH-CAM leaves a force of 1.1 eV/Å, net of any in the perfect cell, on an atom, so that state might gain up to some tenths of an eV by relaxing. With self-interaction taken out, the study in r²SCAN traps an electron 0.36 eV from the conduction-band bottom, at a charge of 0. Methods can differ by half an eV or more on such a carrier, even on one structure.", "At a charge of −1 the extra electrons spread widely from each of the search's usual starting structures that settled in PBEsol, whose conduction band lies too low. So four distorted starting structures were relaxed again at a k-point where that band lies 0.77 eV higher. The lowest structure that kept those electrons localised was relaxed in r²SCAN at the usual k-point, and kept them there too.", "No starting structure put a second electron into the first one's distortion, so a state with two may lie lower than any here, which would deepen its level or add one."]}, "run_times": {"this_property": ["Our DFT code, r²SCAN DFPT permittivity and Born charges with their ground state (60 atoms, 12 k-points, further k-points of its own for the field's response): 5.0 min on 4 vCPUs (Intel Xeon Platinum 8488C).", "Our DFT code, RPA@r²SCAN dielectric matrix at one q-point with its ground state (60 atoms, 2 k-points, 3,078 empty bands, 100 eV screening cutoff): 4.1 min on 16 vCPUs (AMD EPYC).", "Our DFT code, DD-RSH-CAM single point (60 atoms, 8 k-points): 93 s on 32 vCPUs (AMD EPYC).", "Our DFT code, DD-RSH-CAM's screened stand-in single point with band energies (60 atoms, 8 k-points, bands at 1 k-point): 4.8 min on 32 vCPUs (Intel Xeon).", "Our DFT code, HSE06 single point with band energies (60 atoms, 8 k-points, bands at 1 k-point): 2.9 min on 32 vCPUs (Intel Xeon).", "Our DFT code, r²SCAN single point with band energies (60 atoms, 30 k-points, bands at 4 k-points): 17 s on 16 vCPUs (Intel Xeon).", "Our DFT code, r²SCAN DFPT Γ-point phonons, permittivity and Born charges with their ground state (60 atoms, 12 k-points, further k-points of its own for the field's response): 10 s on one H100 GPU.", "pydefect, finite-size charge corrections, 20 runs: 2 to 4 s each on 4 vCPUs (AMD EPYC), summing to 48 s.", "Its runs, timed or not, include those on the perfect crystal, and the semilocal search for the defect's structures."]}}